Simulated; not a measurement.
{"formula": "Mg5CuAg2", "space_group": "Pbam", "property": "Bader charges", "method": {"name": "r²SCAN, with Bader's analysis of the density", "program": "our DFT code", "known_error": "In our tests on over 100 crystals, our DFT code's and VASP's mean charges of an element differed by 0.01 e in the median, and by about 0.3 e at most, in perchlorates, where our DFT code's match a calculation with all the electrons."}, "notes": ["Sites are numbered by element in the order of the structure's list, and are given only where an element's atoms differ by 0.05 e or more.", "A Bader charge is not an oxidation state: in a salt it's usually smaller, and in an alloy it also counts how the atoms share the space.", "Our own script averages the atoms' charges, and gives any maximum of the density on a bond between two like atoms of a non-metal or metalloid to those atoms.", "Electrons between the atoms, as in an electride, count as an atom's unless the density has a maximum there."], "values": {"mean_charges_e": {"Mg": 1.46, "Cu": -2.33, "Ag": -2.48}, "charges_of_unlike_sites_e": {"Mg1": 1.49, "Mg2": 1.4, "Mg3": 1.5}, "mean_basin_volumes_Å3": {"Mg": 7.2, "Cu": 33.4, "Ag": 38.5}}, "structure": {"cell": {"a": 5.781, "b": 11.173, "c": 4.528}, "sites": [["Mg", "2a", 0, 0, 0], ["Mg", "4g", 0.1166, 0.2687, 0], ["Mg", "4h", 0.1623, 0.6089, 0.5], ["Cu", "2c", 0, 0.5, 0], ["Ag", "4h", 0.1529, 0.8693, 0.5]], "relaxed_in": "r²SCAN", "starting_structure": "a calculated one from the Alexandria database"}, "ground_state": {"method": "r²SCAN", "program": "our DFT code", "energy_above_hull_meV_per_atom": 36, "magnetic_order": "none"}, "run_times": {"this_property": ["Our DFT code, r²SCAN single point with Bader charges (16 atoms, 288 k-points): 15 s on 16 vCPUs (AMD EPYC)."]}}